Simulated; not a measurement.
{"formula": "Cs2PdBi2", "space_group": "Cmcm", "property": "lattice thermal conductivity", "of": {"temperature_K": 300}, "method": {"name": "the phonons' Boltzmann equation with three-phonon, four-phonon and isotope scattering, and wave-like tunnelling between branches, on forces from r²SCAN+rVV10", "program": "The DFT code, phono3py 4.13 and FourPhonon 1.3, with our own scripts for the force constants", "known_error": "In our tests near 300 K, some in PBEsol, crystals that were too anharmonic for this method or had imaginary modes came out at 0.3 to 4 times the measured value."}, "notes": ["The crystal is taken as perfectly ordered, and any mixing of its elements on one kind of site, as in a solid solution, would usually lower the conductivity, and greatly if their masses differ widely.", "An element's sites are numbered in the order in which the structure lists them.", "Wavevectors q are in the reciprocal axes of the conventional cell. After ≡ comes the shortest equivalent one.", "The vibrations are calculated without spin–orbit coupling, which can shift them with such heavy atoms."], "caution": "Some of these results are doubtful; see the notes after them.", "values": {"conductivity_W_per_m_K": null}, "structure": {"cell": {"a": 7.584, "b": 15.172, "c": 6.929}, "sites": [["Cs", "4c", 0, 0.1933, 0.25], ["Cs", "4c", 0, 0.6081, 0.25], ["Pd", "4a", 0, 0, 0], ["Bi", "8g", 0.195, 0.8986, 0.25]], "relaxed_in": "r²SCAN+rVV10", "starting_structure": "a calculated one from the Materials Project"}, "ground_state": {"method": "r²SCAN+rVV10", "program": "dft", "energy_above_hull_meV_per_atom": 0, "magnetic_order": "none"}, "notes_on_the_results": {"notes": ["The conductivity isn't settled, since at 300 K the calculated widths of its phonons are on average 10.4% of their frequencies, and we trust this perturbation theory only up to 8%. Without four-phonon scattering, whose calculated rates are unsure once they are so high, the mean width would be 6.0%. The fitted force constants give no imaginary phonon.", "The solution itself came to 0.24 W/(m K), as a mean over directions. That and the figures below may be far off, and count as no values. In our tests, crystals that were too anharmonic mostly came out at 0.4 to 0.9 times their measured conductivities, but CuI at 4 times. The force constants were fitted to the forces in 128 randomly displaced supercells, with Born charges found by perturbation theory with r²SCAN.", "By direction, the solution came to 0.23 W/(m K) along a, 0.19 along b and 0.31 along c.", "The heat capacity is 1.03 MJ/(m³ K). In displacements as large as classical thermal motion's, the cubic forces are 26% of the harmonic ones. The strongest bonds set that figure, which says little of a loosely held atom. Over all the modes, most of which carry little heat, the phonons' widths are on average 10.4% of their frequencies, and would be 6.0% without four-phonon scattering. Four-phonon collisions make 31% of the scattering of those that carry the heat.", "Half of the heat is carried by phonons below 20 cm⁻¹, and nine tenths below 87, in a spectrum that reaches 194 and whose widest gap runs from 145 to 182. Half is carried by free paths of over 2.5 nm, in modes that hold 1.9% of the heat capacity. Half is carried by phonons that are faster than 0.95 km/s, and half by those that live longer than 3.1 ps. These medians follow whichever modes still carry the heat, so more scattering can raise them.", "By frequency, in steps of 20 cm⁻¹ from zero, the shares of the heat are 51, 17, 14, 7, 3, 2 and 6%, with 2% above 140. By branch, counted from the lowest at each wavevector, the first 6 carry 15, 19, 24, 3, 3 and 2%, and the other 24 together 34%.", "These are the 8 modes with the largest shares of the heat on this mesh of 990 wavevectors, each with its number of equivalent wavevectors, its frequency, speed and lifetime, and their joint share: branch 1 at q = (0, 1/5, 0), ×2, 5 cm⁻¹, 1.1 km/s, 120 ps, 3.1%; branch 3 at q = (0, 1/5, 0), ×2, 9 cm⁻¹, 2.0 km/s, 36 ps, 3.1%; branch 3 at q = (0, 1/5, 1/11), ×4, 14 cm⁻¹, 2.1 km/s, 17 ps, 3.0%; branch 3 at q = (0, 0, 1/11), ×2, 10 cm⁻¹, 2.3 km/s, 23 ps, 2.8%; branch 2 at q = (0, 0, 1/11), ×2, 5 cm⁻¹, 1.2 km/s, 76 ps, 2.3%; branch 3 at q = (1/9, 1/5, 1/11), ×8, 16 cm⁻¹, 1.8 km/s, 8.2 ps, 1.9%; branch 2 at q = (0, 1/5, 0), ×2, 6 cm⁻¹, 1.3 km/s, 46 ps, 1.6%; branch 3 at q = (1/9, 0, 0), ×2, 9 cm⁻¹, 1.7 km/s, 21 ps, 1.5%. The modes nearest Γ also stand for the longer waves that the mesh misses, so their shares, and those of the lowest frequencies, depend on the mesh. The four-phonon rates are sampled at random, so the lifetime and share of a mode that is scattered mostly that way can be far off.", "It would be 43% higher without four-phonon scattering, the same with one isotope of each element, and the same by relaxation times, which treat every collision as resisting the flow. Tunnelling between modes gives 32% of it, or 0.08 W/(m K), which is left out of the shares of the heat above. Our own correction for the longest sound waves, which phono3py's mesh samples poorly, gives 8% of the conductivity. In grains of 100 nm, whose walls scatter every phonon, it is 0.22 W/(m K), or 92% as much. That includes 0.08 W/(m K) of tunnelling, which was calculated again with the walls' scattering added to the modes' widths. Of the heat in those grains, tunnelling aside, half is carried below 23 cm⁻¹ and nine tenths below 115, and the lowest three branches carry 51%. With tunnelling, the conductivity within such a grain is 0.22 W/(m K) along a, 0.16 along b and 0.28 along c. Tunnelling isn't calculated again for the mean values without four-phonon scattering and with one isotope of each element, but is held at 0.08 W/(m K).", "By the fitted force constants, the lowest optical mode at Γ is 28 cm⁻¹, with 91% of its kinetic energy on Bi; and the lowest mode of the waves that double the cell, at the zone-boundary point q = (1, 0, 0) ≡ (0, 1, 0), is 4 cm⁻¹, with 44% of its kinetic energy on Cs (24% on Cs2 and 20% on Cs1), 41% on Bi and 14% on Pd. Under 40 cm⁻¹ the fit can be off by tens of cm⁻¹, and can hide a weak instability. A mode can be low because its atoms are heavy, so these shares needn't show which atom is held most loosely.", "At 300 K its phonons are strongly damped. Heat then also shifts their frequencies, which is left out, and can change the value by a third or more.", "In its harmonic spectrum, by frozen waves, a mode at Γ or on the zone's boundary is too soft, beside the calculation's noise, to be sure of its frequency or that it's real.", "The remaining notes are on the crystal's structure and ground state.", "Spin–orbit coupling narrows the gap in r²SCAN+rVV10 little, if at all. In our tests on such compounds of Pb, Bi or Po, that gap was typically 20 to 30% narrower than HSE06's, which may itself be too wide."]}, "run_times": {"this_property": ["Drawing of randomly displaced supercells: 2 s on 4 vCPUs (AMD EPYC).", "r²SCAN+rVV10 single point, 132 runs: from 8 s (30 atoms, 6 k-points) to 29 s (50 atoms, 9 k-points) on 16 vCPUs, summing to 36 min.", "r²SCAN DFPT permittivity and Born charges with their ground state (10 atoms, 72 k-points, 270-point k-mesh for the density and further k-points of its own for the field's response): 94 s on 16 vCPUs (AMD EPYC).", "phono3py and FourPhonon, phonon Boltzmann transport with three-phonon scattering and randomly sampled four-phonon processes, after a fit of force constants to given forces (10 atoms, 990 three-phonon q-points): 3.8 min on 16 vCPUs (AMD EPYC).", "Together these used 11 vCPU-hours."]}}